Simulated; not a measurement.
{"material": "amorphous Si₀.₉Sc₀.₁O₁.₉₅ on 4H-SiC", "family": "amorphous insulators on GaN and silicon carbide", "design": {"channel": "4H-SiC", "host": "Si", "guest": "Sc", "share": 0.1, "nitrogen": 0}, "what": "one cell of amorphous Si₀.₉Sc₀.₁O₁.₉₅", "formula": "Sc4O76Si35", "method": "Quenched from the melt with the learned potential PET-MAD, which also gave the vibrations, and relaxed with its cell in r²SCAN (our DFT code). The gap with vibrations is from one snapshot, so its difference from the gap at rest is noisy. A gap is at Γ. It passes over one filled level for every 20 anions, and up to as many empty ones that are spread over fewer than ten atoms. The optical permittivity is from r²SCAN in VASP.", "check_against_measurements": {"summary": "Barriers for holes were compared with 18 photoemission values from three groups, mostly of simple oxides on GaN. A change of insulator within one group's values was 0.63 eV off, against 1.03 eV for predicting no change, but among the metal oxides alone it was hardly better than predicting no change. Barriers for electrons failed the same check (1.6 eV off, no better than no change), and oxynitrides, the interface's own dipole and the other properties are unchecked.", "properties": {"barrier for holes": {"bar": "missed, with an error in a change of 0.63 eV, where 0.5 was allowed and predicting no change gives 1.03", "least_change_taken_as_resolved": "0.65 eV"}}, "failed": {"barrier for electrons": "an error in a change of 1.63 eV, against a bar of 0.50 and 1.60 for predicting no change"}}, "known_limit": "Against 12 measured cases on GaN and SiC, ten of this method's conduction edges were within about 0.8 eV, as often high as low. MgO's was about 3 eV too low, and that of an oxide of Al and Ti 1.5 eV too high. So a change in the barrier for electrons between insulators was no better than predicting none.", "caveats": ["By our own rule, a cell is partly crystallised if its cations' strongest Bragg peak is over half a perfect crystal's. Glassy ones have 0.15 to 0.4 of it, and some lie between.", "The hybrid's gaps of these glasses can miss those of real films by about 2 eV either way. Silica's is 9.9 eV against a measured 8.9 (Afanas'ev and Stesmans, 2000), and MgO's barriers on GaN are 2.3 eV for holes and 0.1 for electrons, against a measured 1.2 and 2.8 (Supardan and colleagues, 2019)."], "quench_ps": 13.8, "partly_crystallised": false, "density_g_cm3": 2.292, "optical_permittivity_zz": 2.235, "gap_ev": {"r2scan": 5.566, "hse06": 7.017, "dielectric_dependent_pbe0": 9.615, "dielectric_dependent_pbe0_with_vibrations": 9.381}, "cations": {"Sc": {"anions_around": 5.25, "median_bond_angstrom": 2.062}, "Si": {"anions_around": 4.0, "median_bond_angstrom": 1.627}}, "largest_force_left_ev_angstrom": 0.065, "structure_from_learned_potential": {"lattice_angstrom": [[11.96, 0.0, 0.0], [0.0, 11.96, 0.0], [0.0, 0.0, 11.96]], "sites_fractional": [["O", 0.0984, 0.0135, 0.7078], ["Sc", 0.4102, 0.8222, 0.7069], ["O", 0.9229, 0.0723, 0.8397], ["O", 0.1304, 0.3826, 0.8863], ["Si", 0.0831, 0.2845, 0.807], ["O", 0.7555, 0.9099, 0.6367], ["Si", 0.9757, 0.6712, 0.7748], ["O", 0.0888, 0.8436, 0.512], ["Si", 0.3083, 0.6676, 0.895], ["O", 0.3617, 0.2803, 0.6199], ["O", 0.3676, 0.6708, 0.7737], ["Si", 0.3792, 0.4941, 0.0514], ["O", 0.9803, 0.1534, 0.2345], ["Si", 0.5033, 0.1254, 0.9621], ["O", 0.9988, 0.7534, 0.8771], ["O", 0.5892, 0.0381, 0.9032], ["Si", 0.1434, 0.744, 0.589], ["Si", 0.4804, 0.3517, 0.6198], ["O", 0.7092, 0.0934, 0.5247], ["Si", 0.2219, 0.5686, 0.2313], ["O", 0.199, 0.8526, 0.3297], ["O", 0.1202, 0.1674, 0.8648], ["O", 0.4519, 0.7433, 0.5674], ["O", 0.3945, 0.0601, 0.0051], ["O", 0.5462, 0.9061, 0.7211], ["Si", 0.8957, 0.3024, 0.4425], ["O", 0.6015, 0.8958, 0.4849], ["O", 0.9618, 0.1827, 0.4533], ["Si", 0.2157, 0.9615, 0.665], ["O", 0.8502, 0.724, 0.4844], ["O", 0.7898, 0.7297, 0.275], ["Si", 0.9098, 0.4634, 0.0697], ["O", 0.4903, 0.3998, 0.7479], ["O", 0.2104, 0.387, 0.5031], ["O", 0.3922, 0.4045, 0.9503], ["O", 0.7821, 0.1778, 0.1457], ["O", 0.6163, 0.3678, 0.9151], ["Si", 0.0997, 0.7982, 0.2491], ["Si", 0.5423, 0.774, 0.4694], ["O", 0.1895, 0.6019, 0.909], ["O", 0.7543, 0.5535, 0.5961], ["Si", 0.4222, 0.7369, 0.2417], ["Si", 0.0904, 0.5088, 0.9061], ["O", 0.2693, 0.4705, 0.6935], ["Sc", 0.1035, 0.8066, 0.9824], ["Si", 0.0483, 0.1549, 0.3522], ["O", 0.0855, 0.8608, 0.1327], ["O", 0.8267, 0.4554, 0.961], ["O", 0.0061, 0.5425, 0.8069], ["O", 0.4786, 0.4645, 0.1384], ["O", 0.142, 0.2878, 0.6857], ["Si", 0.7023, 0.2397, 0.0551], ["O", 0.1353, 0.2594, 0.3427], ["O", 0.9838, 0.8097, 0.3198], ["Si", 0.8481, 0.19, 0.8265], ["Si", 0.1253, 0.3829, 0.4012], ["O", 0.6216, 0.8885, 0.0711], ["O", 0.121, 0.965, 0.9193], ["O", 0.2223, 0.8234, 0.6747], ["O", 0.5887, 0.2693, 0.5975], ["Si", 0.72, 0.9581, 0.5127], ["Si", 0.2465, 0.3555, 0.6293], ["O", 0.4659, 0.2165, 0.8696], ["Si", 0.7586, 0.6227, 0.4814], ["Si", 0.0578, 0.0512, 0.834], ["O", 0.6358, 0.6767, 0.4566], ["O", 0.9462, 0.2832, 0.8018], ["O", 0.7625, 0.186, 0.7207], ["O", 0.6925, 0.5294, 0.8005], ["O", 0.3912, 0.8436, 0.1535], ["O", 0.6408, 0.5541, 0.0162], ["O", 0.0421, 0.6974, 0.6618], ["O", 0.2444, 0.9857, 0.5329], ["Si", 0.7808, 0.5936, 0.2595], ["Si", 0.8836, 0.2438, 0.2045], ["O", 0.2614, 0.4973, 0.1201], ["O", 0.5788, 0.1845, 0.0573], ["O", 0.2691, 0.7953, 0.9311], ["O", 0.8411, 0.3049, 0.3179], ["O", 0.657, 0.5477, 0.2342], ["Si", 0.5048, 0.8149, 0.0788], ["O", 0.9953, 0.3972, 0.4446], ["Si", 0.6122, 0.4806, 0.1285], ["Sc", 0.3568, 0.5791, 0.6082], ["O", 0.7751, 0.2183, 0.9384], ["Si", 0.699, 0.4769, 0.9218], ["O", 0.9315, 0.3398, 0.1197], ["Si", 0.8599, 0.8005, 0.3714], ["O", 0.5249, 0.7026, 0.1539], ["O", 0.3896, 0.6165, 0.9907], ["O", 0.7068, 0.861, 0.8564], ["O", 0.8451, 0.6811, 0.7517], ["Si", 0.161, 0.9305, 0.4358], ["O", 0.8075, 0.9209, 0.4124], ["O", 0.4696, 0.7838, 0.3564], ["Si", 0.6097, 0.9105, 0.9353], ["O", 0.8023, 0.541, 0.3831], ["O", 0.166, 0.4801, 0.3156], ["O", 0.3354, 0.6372, 0.2666], ["O", 0.0264, 0.5161, 0.0254], ["Si", 0.6691, 0.8525, 0.7239], ["O", 0.2246, 0.6554, 0.5346], ["O", 0.7985, 0.3007, 0.5357], ["Sc", 0.2979, 0.9649, 0.9204], ["O", 0.8654, 0.5488, 0.1647], ["O", 0.4866, 0.8368, 0.9398], ["Si", 0.7126, 0.2119, 0.5952], ["O", 0.6837, 0.3636, 0.116], ["O", 0.3187, 0.9823, 0.7533], ["O", 0.102, 0.0357, 0.3777], ["Si", 0.7351, 0.6185, 0.7122], ["O", 0.4631, 0.4638, 0.5476], ["O", 0.1309, 0.6685, 0.2146], ["Si", 0.4879, 0.3493, 0.8703], ["O", 0.6475, 0.7201, 0.6964]]}, "structure_after_r2scan": {"lattice_angstrom": [[11.7, 0.144, 0.455], [0.144, 12.057, -0.115], [0.455, -0.115, 12.239]], "sites_fractional": [["O", 0.0934, 0.0168, 0.7061], ["Sc", 0.3909, 0.8113, 0.7054], ["O", 0.9242, 0.0774, 0.8518], ["O", 0.1269, 0.3932, 0.8655], ["Si", 0.0795, 0.2894, 0.799], ["O", 0.7314, 0.8946, 0.6431], ["Si", 0.9768, 0.685, 0.7695], ["O", 0.0833, 0.8385, 0.5027], ["Si", 0.3098, 0.6627, 0.8819], ["O", 0.3644, 0.2811, 0.626], ["O", 0.3648, 0.6526, 0.7578], ["Si", 0.3764, 0.5033, 0.0471], ["O", 0.9763, 0.1456, 0.2289], ["Si", 0.506, 0.138, 0.9637], ["O", 0.0061, 0.7779, 0.8569], ["O", 0.6001, 0.0433, 0.917], ["Si", 0.1442, 0.7419, 0.5739], ["Si", 0.4828, 0.3513, 0.6293], ["O", 0.71, 0.0846, 0.5451], ["Si", 0.2199, 0.5667, 0.2418], ["O", 0.2011, 0.8428, 0.3212], ["O", 0.1224, 0.176, 0.855], ["O", 0.4486, 0.7399, 0.5679], ["O", 0.3855, 0.0795, 0.9896], ["O", 0.5218, 0.8911, 0.751], ["Si", 0.8973, 0.293, 0.4448], ["O", 0.5844, 0.9015, 0.4936], ["O", 0.9631, 0.1724, 0.4443], ["Si", 0.2113, 0.9614, 0.6512], ["O", 0.8724, 0.7139, 0.4707], ["O", 0.7896, 0.7269, 0.2804], ["Si", 0.911, 0.4556, 0.0738], ["O", 0.4834, 0.4069, 0.7531], ["O", 0.2208, 0.3506, 0.4862], ["O", 0.3894, 0.4031, 0.9571], ["O", 0.7717, 0.1864, 0.1553], ["O", 0.6183, 0.3851, 0.9135], ["Si", 0.1037, 0.7902, 0.2447], ["Si", 0.5439, 0.7745, 0.4732], ["O", 0.183, 0.6112, 0.9068], ["O", 0.7706, 0.5602, 0.5985], ["Si", 0.4212, 0.7377, 0.2522], ["Si", 0.0844, 0.5166, 0.9023], ["O", 0.2516, 0.4728, 0.6627], ["Sc", 0.1102, 0.816, 0.9624], ["Si", 0.05, 0.1453, 0.3372], ["O", 0.1157, 0.8272, 0.1197], ["O", 0.8351, 0.4428, 0.9681], ["O", 0.9949, 0.5624, 0.8197], ["O", 0.4737, 0.4834, 0.1314], ["O", 0.1348, 0.2868, 0.6749], ["Si", 0.6946, 0.2458, 0.0669], ["O", 0.1371, 0.2485, 0.3227], ["O", 0.9797, 0.8295, 0.3039], ["Si", 0.845, 0.1914, 0.8349], ["Si", 0.1331, 0.3652, 0.3938], ["O", 0.6271, 0.8936, 0.0812], ["O", 0.1329, 0.9759, 0.9131], ["O", 0.2145, 0.8239, 0.659], ["O", 0.5918, 0.2639, 0.6165], ["Si", 0.7074, 0.9511, 0.5261], ["Si", 0.2434, 0.3495, 0.6146], ["O", 0.4895, 0.2238, 0.8665], ["Si", 0.772, 0.6227, 0.4842], ["Si", 0.063, 0.0584, 0.8338], ["O", 0.6507, 0.6883, 0.4741], ["O", 0.94, 0.286, 0.8053], ["O", 0.7639, 0.1817, 0.7326], ["O", 0.7282, 0.5282, 0.8055], ["O", 0.3976, 0.8606, 0.1918], ["O", 0.6554, 0.5632, 0.0206], ["O", 0.0493, 0.6855, 0.6531], ["O", 0.2357, 0.9813, 0.5192], ["Si", 0.7733, 0.5928, 0.2646], ["Si", 0.8796, 0.2415, 0.2093], ["O", 0.2558, 0.5119, 0.1204], ["O", 0.5668, 0.1965, 0.0641], ["O", 0.281, 0.7982, 0.8961], ["O", 0.8399, 0.2998, 0.3274], ["O", 0.6457, 0.5576, 0.2385], ["Si", 0.5031, 0.8312, 0.099], ["O", 0.9994, 0.3844, 0.445], ["Si", 0.61, 0.4953, 0.1295], ["Sc", 0.3595, 0.5754, 0.595], ["O", 0.768, 0.2214, 0.9483], ["Si", 0.7129, 0.4803, 0.9252], ["O", 0.9323, 0.3352, 0.1261], ["Si", 0.8609, 0.7983, 0.3689], ["O", 0.5156, 0.7062, 0.146], ["O", 0.3886, 0.6167, 0.9746], ["O", 0.6969, 0.8541, 0.8624], ["O", 0.8454, 0.701, 0.7448], ["Si", 0.1579, 0.9247, 0.4252], ["O", 0.7986, 0.9105, 0.4242], ["O", 0.4842, 0.7634, 0.36], ["Si", 0.6093, 0.9169, 0.951], ["O", 0.7944, 0.5371, 0.3816], ["O", 0.1801, 0.4669, 0.3197], ["O", 0.3303, 0.6409, 0.2707], ["O", 0.0289, 0.5103, 0.0265], ["Si", 0.6504, 0.8396, 0.7398], ["O", 0.2358, 0.658, 0.516], ["O", 0.8029, 0.2901, 0.5469], ["Sc", 0.3176, 0.9713, 0.9002], ["O", 0.8594, 0.5433, 0.1665], ["O", 0.4763, 0.8612, 0.9705], ["Si", 0.7168, 0.2039, 0.6115], ["O", 0.6744, 0.3723, 0.1189], ["O", 0.3138, 0.9806, 0.7326], ["O", 0.107, 0.0277, 0.3613], ["Si", 0.7445, 0.6211, 0.7164], ["O", 0.4764, 0.4564, 0.5511], ["O", 0.1142, 0.6553, 0.2451], ["Si", 0.494, 0.357, 0.8713], ["O", 0.6359, 0.7067, 0.7162]]}, "run_times": ["r²SCAN and HSE06 on the channel's crystal in our DFT code (8 atoms): 8 s on 16 vCPUs (Intel Xeon).", "melt, quench and vibrations of the glass with PET-MAD, 6 runs (115 atoms): 929 to 3,135 s each on 4 vCPUs (AMD EPYC, Intel Xeon).", "r²SCAN relaxation of the glass in our DFT code, 6 runs (115 atoms): 183 to 496 s each on 16 vCPUs (AMD EPYC, Intel Xeon).", "levels of the glass in our DFT code, once with HSE06 and twice with dielectric-dependent PBE0, 6 runs (115 atoms): 244 to 432 s each on 16 vCPUs (AMD EPYC, Intel Xeon).", "melt and quench of the insulator on the channel with PET-MAD, 10 runs (289 atoms): 1,184 to 4,136 s each on 16 vCPUs (AMD EPYC, Intel Xeon).", "r²SCAN relaxation of the stack in our DFT code, 10 runs (385 atoms): 173 to 745 s each on 16 vCPUs (AMD EPYC, Intel Xeon)."]}